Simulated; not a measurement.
{"material": "amorphous La₈₁Al₁₉ oxide", "nominal_atomic_percent": {"Al": 7.6, "La": 32.4, "O": 60.0}, "how_its_cells_were_made": "The learned potential PET-MAD-S 1.6 cooled 6 melts of about 100 atoms (starting temperature 3700 to 4200 K) at 80 to 92 K/ps, with its pressure corrected to DFT's, to 45% of their starting temperature, and then to 300 K in a few ps. VASP, in r²SCAN+rVV10 without spin, then relaxed each glass's atoms and volume at 0 K. Springs kept the hot anions from pairing. So fast a quench leaves more disorder than a real glass has, and the composition may really crystallise or unmix.", "cell": "Number 2 of 6. One cell's values scatter about the glass's.", "atoms_in_the_cell": {"Al": 7, "La": 33, "O": 60}, "structure": {"method": "A learned potential's quench, last relaxed in r²SCAN+rVV10 by our DFT code.", "cubic_cell_side_angstrom": 11.735, "positions_angstrom": {"Al": [[8.69, 11.12, 1.29], [10.58, 2.4, 6.51], [9.03, 8.8, 3.71], [6.22, 1.53, 1.23], [7.59, 0.69, 6.5], [4.82, 8.55, 10.6], [9.37, 6.33, 10.6]], "La": [[10.16, 5.36, 4.28], [3.15, 0.39, 10.1], [11.49, 4.45, 0.69], [8.49, 2.17, 3.28], [2.53, 9.55, 0.79], [4.29, 7.03, 2.46], [0.02, 0.61, 0.62], [2.34, 6.51, 10.12], [10.96, 6.12, 7.78], [6.53, 6.87, 5.26], [3.45, 0.79, 2.59], [3.88, 3.8, 0.36], [8.57, 8.88, 7.31], [6.77, 11.28, 10.12], [7.47, 5.18, 1.87], [4.76, 9.38, 7.4], [6.21, 10.61, 3.9], [0.79, 3.28, 9.09], [6.28, 6.18, 9.17], [11.66, 7.83, 2.2], [2.58, 5.86, 6.21], [1.21, 3.36, 3.75], [4.99, 3.61, 4.32], [8.63, 3.13, 10.64], [2.49, 1.0, 6.33], [10.39, 0.39, 8.92], [1.13, 9.68, 7.8], [7.96, 3.95, 6.77], [2.83, 9.55, 4.55], [11.11, 11.55, 4.47], [7.8, 8.26, 0.66], [11.11, 8.99, 10.66], [4.97, 3.03, 8.28]], "O": [[7.09, 0.04, 0.88], [9.96, 7.28, 0.23], [4.33, 5.9, 4.53], [6.52, 7.4, 2.5], [9.13, 1.48, 6.99], [8.44, 1.02, 9.91], [9.53, 4.09, 2.17], [6.55, 8.66, 10.49], [0.16, 1.45, 7.14], [4.16, 10.16, 2.48], [7.2, 10.96, 7.51], [4.28, 10.19, 10.66], [0.36, 5.75, 5.62], [0.63, 11.06, 10.01], [3.26, 3.14, 2.76], [0.3, 5.46, 2.7], [9.77, 0.5, 2.11], [4.57, 4.74, 9.96], [1.1, 7.64, 0.03], [1.76, 4.38, 11.1], [2.72, 8.26, 6.57], [9.1, 10.24, 11.55], [8.98, 6.23, 6.26], [11.0, 2.15, 10.6], [5.17, 4.92, 1.89], [2.75, 2.17, 8.6], [7.79, 5.84, 11.24], [3.04, 3.37, 5.68], [4.05, 11.65, 4.91], [0.58, 7.75, 8.98], [0.56, 2.61, 1.67], [1.35, 0.99, 3.95], [10.66, 9.38, 3.99], [1.54, 5.26, 8.24], [4.25, 7.75, 9.14], [4.65, 1.64, 0.48], [1.06, 10.67, 5.72], [5.09, 8.88, 5.08], [2.14, 8.19, 2.83], [9.29, 7.17, 3.06], [10.46, 3.82, 7.51], [3.07, 11.0, 7.92], [0.17, 9.98, 1.14], [6.53, 7.83, 7.43], [8.01, 0.27, 4.82], [5.3, 1.08, 9.44], [10.46, 2.7, 4.78], [9.25, 7.37, 9.2], [2.28, 0.16, 0.67], [7.32, 2.86, 0.94], [5.85, 5.06, 6.91], [7.33, 3.94, 8.96], [7.45, 4.34, 4.23], [7.92, 8.9, 5.03], [6.45, 2.08, 6.48], [4.07, 7.62, 0.14], [5.95, 1.5, 2.99], [8.26, 9.83, 2.46], [10.39, 4.97, 10.21], [10.44, 9.98, 8.11]]}}, "density": {"method": "The volume that VASP's r²SCAN+rVV10 gave after the learned potential's quench.", "known_error": "It was 4% from the measured density (root mean square) in 45 oxide glasses and dense films.", "g_per_cm3": 5.89}, "thermal_conductivity": {"method": "Calculated by the harmonic theory of Allen and Feldman, in r²SCAN+rVV10 without spin, by our plane-wave PAW DFT code. That relaxed the cell's atoms again at its volume, to 0.003 eV/Å, and found its force constants by perturbation theory, at 500 eV and Γ. They were interpolated to 4×4×4 wavevectors, with the long-ranged forces of the Born charges. A mode's diffusivity sums its couplings to the others by the heat flux, and we gave that sum's delta function a Gaussian's standard deviation of 0.83 meV, which is four spacings of the lower half of the modes. The modes have Bose–Einstein statistics, and the structure is frozen at every temperature. Anharmonicity, the long free paths of sound waves, any electrons' heat and a film's interfaces are left out.", "known_error": "It usually reads low, and it failed its check on films. For about 55 bulk oxide glasses at room temperature, it gave a median 0.8 of the measured value, and 0.65 to 1.1 for eight in ten. About a quarter of those were measured as diffusivities, which we multiplied by our own heat capacities. For 19 oxide and nitride films the median was 0.8 too, but that range was 0.5 to 1.6, and it predicted the changes between one laboratory's films no better than assuming none. In–Zn and In–Ga–Zn oxides read 0.45 to 0.75, and no oxide of Hf or Zr could be checked. Other temperatures are nearly unchecked, and the cold values can be much lower still, as Si₃N₄'s was at 100 K.", "at_300_k_w_per_m_k": 0.723, "along_x_y_and_z_at_300_k_w_per_m_k": [0.722, 0.753, 0.694], "by_temperature_w_per_m_k": {"100 K": 0.425, "150 K": 0.556, "200 K": 0.637, "250 K": 0.689, "300 K": 0.723, "400 K": 0.763, "500 K": 0.783, "600 K": 0.795}}, "dielectric_response": {"method": "Perturbation theory in r²SCAN+rVV10 by our DFT code, on a shifted 2×2×2 mesh, with the ions' part from the harmonic modes at Γ. One soft mode can dominate that part in a cell.", "known_error": "These weren't themselves checked against measurements. In 356 oxide cells both constants were a median 2% above those of a method in VASP, whose static constant erred by about 25% against measured oxides. That one was 1.6 to 1.8 times too high for five of nine films with much La or Zr, and only 0.4 to 0.6 of the four highest measured constants, those of Nb₂O₅, SrTa₂O₆, LaLuO₃ and a bismuth borate.", "electronic_dielectric_constant": 4.1, "static_dielectric_constant": 22.6, "mean_born_charges_e": {"Al": 2.56, "La": 4.04, "O": -2.52}}, "run_times": ["r²SCAN+rVV10 relaxation, perturbation theory with a field and Allen–Feldman sums in our DFT code (100 atoms): 723 s on 16 vCPUs (AMD EPYC)."]}